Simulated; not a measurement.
{"formula": "Ti2Cu3", "space_group": "I4/mmm", "property": "surface energy and work function", "of": {"face": "(1 0 1)", "terminations": ["half a plane of Cu, with Cu at 0.62 Å and Cu at 1.25 Å beneath it as cut", "half a plane of Cu, with Ti at 0.57 Å beneath it as cut"]}, "method": {"name": "r²SCAN on a slab", "program": "dft", "known_error": "In our r²SCAN tests on four faces of Fe and Ni, work functions were 0.25 to 1.0 eV too low, and Fe's mean surface energy matched measurement; other magnets' are untested."}, "notes": ["The slab was started in the crystal's magnetic order, and no other was tried at the face.", "The surface stress is rough: in our test on one face of a metal, it went from 0.8 to 1.9 N/m with the mesh and the thickness.", "The moments are sizes, for each element's outermost atoms, however deep those lie. Each is within a sphere whose radius is about 0.4 of its atom's shortest bond, so a change in that bond at the face changes the value by that alone.", "The cut leaves half of one plane on each side, and a face that ends in a whole plane can have very different values.", "The cut breaks 37.7 Ti–Cu (2.62 to 2.68 Å), 15.5 Cu–Cu (2.52 to 3.10 Å) and 8.9 Ti–Ti (3.10 Å) bonds per nm², for the two new faces together.", "The slab's two sides differ, so its energy and stress are their means, and any pair of numbers is in the order of the terminations.", "The slab is bare and stoichiometric. A learned potential (PET-OMat) chose its cut and starting positions, from which r²SCAN relaxed it, with its middle held. A reconstruction may have been missed, and no other thickness was tried.", "The remaining notes are on the crystal's structure and ground state.", "A real form can lie above another if it is made at high pressure or temperature. DFT can also misrank two forms, as r²SCAN puts rutile above anatase, and hcp Co above bcc.", "r²SCAN can give a metal moments that are too large, or that the real one lacks, and can choose the wrong order."], "caution": "The crystal's structure or ground state is in some doubt; see the notes after the results.", "structure": {"cell": {"a": 3.099, "c": 14.207}, "sites": [["Ti", "4e", 0, 0, 0.3952], ["Cu", "2a", 0, 0, 0], ["Cu", "4e", 0, 0, 0.2062]], "relaxed_in": "r²SCAN", "starting_structure": "a calculated one from the Materials Project", "slab": {"atoms": 40, "thickness_A": 12.1, "surface_cell": {"a": 3.1, "b": 14.54, "gamma": 90.0}}}, "values": {"mean_surface_energy_J_per_m2": 2.18, "work_function_eV": [4.26, 4.01], "mean_tensile_surface_stress_averaged_over_directions_N_per_m": 2.1, "outer_atoms_move_out_from_slab_middle_A": [{"Cu": -0.15}, {"Cu": -0.07}], "moment_within_spheres_of_topmost_atoms_μB": [{"Ti": {"least": 0.67, "greatest": 1.01}}, {"Ti": 1.11}], "their_moment_within_spheres_in_the_crystal_μB": [{"Ti": 0.48}, {"Ti": 0.48}]}, "ground_state": {"method": "r²SCAN", "program": "dft", "energy_above_hull_meV_per_atom": 40, "magnetic_order": "antiferromagnetic", "kind_of_order_is_decided_in_this_method": false}, "notes_on_the_results": {"notes": ["Another cut of this face gives 2.19 J/m², as the mean of its two sides.", "Another cut of this face gives 2.17 J/m².", "The remaining notes are on the crystal's structure and ground state.", "Another structure of this formula, a measured one (COD 1525232) in space group P4/nmm, lies 38 meV per atom below the crystal.", "The magnetic order is undecided, since the lowest states are too close to rank with confidence."]}, "run_times": {"this_property": ["The learned potential PET-OMat, first guess at the structure, which DFT may not use (10 atoms): 8 s on 4 vCPUs (Intel Xeon).", "The learned potential PET-OMat, screening and relaxations of candidate slabs, 4 runs (at most 96 atoms): from 37 s (1 face) to 4.1 min (14 faces) on 16 vCPUs (AMD EPYC), summing to 7.6 min.", "r²SCAN relaxation in a fixed cell, 6 runs (spin-polarised, cell with vacuum): from 17 s (10 atoms, 144 k-points, 4 steps) to 5.8 min (40 atoms, 36 k-points, 6 steps) on 16 vCPUs (AMD EPYC), summing to 19 min.", "r²SCAN single point, 9 runs (spin-polarised): from 18 s (10 atoms, 324 k-points, cell with vacuum) to 4.2 min (40 atoms, 72 k-points, cell with vacuum) on 16 vCPUs (AMD EPYC), summing to 22 min.", "Together these used 13 vCPU-hours.", "These runs were for 6 cuts of its faces together."]}}